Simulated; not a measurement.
{"formula": "Mn3Sn", "space_group": "P6_3/mmc", "property": "electric field gradients and quadrupole couplings", "method": {"name": "r²SCAN", "program": "dft", "known_error": "In our tests on 74 crystals, none a known magnet or with a U, 83 quadrupole couplings lay typically 10% from the measured ones, but small ones can be far off, and in four salts with nearly degenerate d orbitals Fe's Mössbauer splittings were mostly 1.6 to 3 times too large."}, "notes": ["The gradients are for atoms at rest. Vzz is the tensor's principal value of largest size. A coupling is the size of eQVzz/h, for the isotope's tabulated quadrupole moment Q (Stone, IAEA, INDC(NDS)-0833, 2021).", "Spin–orbit coupling is left out, which can move the gradients at and beside Sn. In our tests it moved some heavy elements' by next to nothing, and Bi's in Bi₂Se₃ by over half.", "The remaining notes are on the crystal's structure and ground state.", "A real form can lie above another if it is made at high pressure or temperature. DFT can also misrank two forms, as r²SCAN puts rutile above anatase, and hcp Co above bcc.", "r²SCAN can give a metal moments that are too large, or that the real one lacks, and can choose the wrong order.", "r²SCAN's large moments on Mn made several metals' volumes over 5% too large in our tests."], "caution": "Some of these results are doubtful; see the notes after them.", "structure": {"cell": {"a": 5.743, "c": 4.621}, "sites": [["Mn", "6h", 0.8381, 0.6762, 0.25], ["Sn", "2c", "1/3", "2/3", 0.25]], "relaxed_in": "r²SCAN", "starting_structure": "a measured one from the Crystallography Open Database"}, "values": {"sites": {"Mn": {"Vzz_1e21_V_per_m2": 2.62, "asymmetry": 0.05, "Vzz_axis": "at right angles to c", "isotope": "55Mn", "quadrupole_coupling_size_MHz": 20.9, "highest_NQR_line_MHz": 6.26}, "Sn": {"Vzz_1e21_V_per_m2": 3.07, "asymmetry": 0.72}}}, "ground_state": {"method": "r²SCAN", "program": "dft", "energy_above_hull_meV_per_atom": 17, "magnetic_order": "antiferromagnetic"}, "notes_on_the_results": {"notes": ["By Löwdin's projections, Mn's d orbitals hold 5.69 electrons, and dxy + dx²−y² − (dxz + dyz)/2 − dz² is +0.11, with z along the axis of Vzz. These counts move charge from anions to cations, so they compare only between sites with like neighbours, and to about 0.03 electron. A positive imbalance makes Vzz more positive, but uneven p orbitals, which aren't counted, often outweigh it.", "At Sn, a coarser mesh of k-points may change the gradient by up to a quarter, or by 0.04 × 10²¹ V/m² where it is small.", "The gradients are those of the magnetic state, whose order, uneven filling of the orbitals or slight distortion can give a site a gradient or an asymmetry that the structure's symmetry forbids. Where it makes a site's atoms differ, the largest is given. Vzz runs from −1.53 to +2.62 at Mn and from +1.95 to +3.07 at Sn. An NQR line leaves out the hyperfine field of that order, which would split it.", "The remaining notes are on the crystal's structure and ground state.", "The crystal lies 17 meV per atom above another structure of this formula, one built by analogy with a form of Ni₃Sn, in space group Pm-3m.", "A non-collinear magnetic order, of which none was calculated, is likely to be lower.", "In its magnetic order, a distortion strains the crystal by up to 0.4% and shifts atoms by up to 0.04 Å, which is averaged out in the structure that is given."]}, "run_times": {"this_property": ["r²SCAN single point with electric field gradients, 2 runs (16 atoms, spin-polarised): 2.0 min (336 k-points) and 4.6 min (720 k-points) on 16 vCPUs.", "r²SCAN single point (16 atoms, 550 k-points, spin-polarised): 4.6 min on 16 vCPUs (AMD EPYC).", "Together these used 3.0 vCPU-hours."]}}